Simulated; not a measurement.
{"defect": "interstitial H", "place": "5.2 Å into the amorphous HfO₂ from interface 1, amorphous La₂O₃ under amorphous HfO₂", "stack": "amorphous La₂O₃ on amorphous HfO₂", "series": ["interstitial H in a stack of amorphous La₂O₃ on amorphous HfO₂, by its depth at interface 1, amorphous La₂O₃ under amorphous HfO₂"], "model": "The clean cell has 210 atoms and is 11.0 × 11.0 Å in the plane. It repeats 13 Å of amorphous La₂O₃ and 12 Å of amorphous HfO₂, with no vacuum. The periodic stack has 13 Å of amorphous La₂O₃ and 12 Å of amorphous HfO₂, with two abrupt interfaces and no hydrogen. Both glasses were melted and quenched together, with walls to keep their cations from mixing, on the learned potential NEP89, and then annealed on the learned potential PET-MAD, while a restraint kept the layers from polarising along the normal. This one was chosen from 8 that r²SCAN relaxed, by their energies, gaps, built-in fields and odd coordinations. r²SCAN aged it by keeping whichever of 280 local disturbances lowered it, and relaxed its atoms and its period at a fixed area. It is one model of many possible local structures.", "method": "Plane-wave PAW DFT in our DFT code, with waves that fade out about a cutoff of 510 eV and end at 561, the one k-point (¼, ¼, ¼) and 0.01 eV of Gaussian smearing. The meta-GGA r²SCAN and the screened hybrid HSE06 each relaxed all the atoms, at a fixed lattice. The learned potential PET-MAD, which knows no charge, relaxed 70 starts near this site and proposed 32 forms. Rough neutral single points, and then the relaxed states' orbitals, suggested which charges could be stable with the Fermi level between about -0.7 and 5.0 eV on HSE06's scale below. No charge past ±4 was tried, nor past ±2 in a cell that differs from the clean one only by an O atom or an added H. r²SCAN relaxed the likeliest forms, and some that were built by rule, with the charge +1, 0 or −1. In each charge that it held, it also relaxed any new form among the lowest two that another learned potential found from those forms and 32 or more distortions. That search had two rounds, whose starts and forms are counted together, repeats included. The second had more and other distortions, and handed up to twice as many forms to r²SCAN. HSE06 relaxed the lowest of them and further starts, with the charge +1, 0 or −1. Each charge's lowest state was then solved again, in every functional, with a free spin and a search for lower electronic states. A charge counts only if it stays at the defect. Its periodic images are removed by this study's own solution of Komsa and Pasquarello's model, with a Gaussian charge and a fitted dipole between layers of calculated permittivity, lined up at the far atoms. As a check, HSE06 relaxed each state again in a cell of twice the area, without that search. A layer's band edges are calculated apart, in the same functional on a k-mesh, and lined up by the potential at its inner atoms. They are the bulk material's, and lack a thin layer's confinement, though a monolayer's are those of the lone sheet. A crystal's have r²SCAN's shift from spin–orbit coupling, which nothing else has, and a glass's lie in the tails of its bands. No energy has vibrations or temperature.", "known_errors": "Against 10 measured levels of dangling bonds at Si and SiC under SiO₂, HSE06 was 0.58 eV off on average (28% of the gap). That failed our check, as it did no better between like cases than predicting no change. On Si its +1/0 levels were on average 0.31 eV too low (28%), and its 0/−1 levels 0.13 eV too high (12%). On SiC those of a C adatom over a second-layer C, which may not be the measured centre, were 2.01 eV too high (62%). Against 46 measured levels of main-group defects in bulk crystals, placed in the middle of such stacks' channels, HSE06 gave a value for 43, and was 0.13 eV off on average (7% of the gap). That missed our marks, but beat predicting no change between like cases. Against 24 measured levels of transition metals placed likewise, HSE06 was 0.18 eV off on average (13% of the gap). That passed our check. Against 9 measured levels in insulators, which are less surely assigned, HSE06 gave a value for 7, and was 0.54 eV off on average (8% of the insulator's calculated gap), mostly too low. That missed our marks, but beat predicting no change between like cases. Against 36 measured valence offsets at insulators, HSE06 was 0.73 eV off on average (36% of their size), mostly too low. That missed our marks, but beat predicting no change between like cases. HSE06's isotropic hyperfine couplings were a median of 22% from 9 measured ones. That missed our marks, but beat predicting no change between like cases. A 4×4 k-mesh moved r²SCAN's formation energies of seven defects by up to 0.03 eV (about 1%) in a stack on Si that is 12 Å wide, and a Si vacancy's by 0.18 eV (about 5%) in one of 11 Å. The search for forms had one round unless the method says two, and it can miss a lower one, above all in a glass. After one round, a harder search put some charge over 0.1 eV lower in r²SCAN in 18 of 70 random defects, by 0.55 eV on average (19% of those formation energies) and up to 1.3. After two, a third round did so in 8 of 50 others, by 0.47 eV on average (23% of those formation energies) and up to 1.0. A state with fewer than two unpaired electrons had our DFT code's light search for lower electronic states, and its standard one lowered none of 180 such states. In 139 defects, VASP's r²SCAN levels on the same structures differed by 0.02 eV on average (0.8% of the first layer's HSE06 gap).", "notes": ["In HSE06's charge 0 the H is no atom or hydride, but still a proton on an anion, and each electron beyond charge +1 lies on the stack's own atoms beside it.", "At a level outside the gap of amorphous La₂O₃, one of the two charges would in time give its carrier to those bands. It stays at the defect here, since this thin cell's gap is wider or its own atoms hold it."], "conventions": "Edges, levels and orbitals count from each functional's own valence edge of amorphous La₂O₃, where that layer comes nearest to the defect. A formation energy has the Fermi level there, and exchanges atoms with H₂ molecules. Atoms keep their numbers in the clean stack. The near atoms' places count from the defect's centre, with z across the layers. Each is at its periodic image nearest that, so a bond may cross the cell's edge. An IAO charge is an atom's charge in our DFT code's intrinsic atomic orbitals. A distortion includes any shift of whole layers against each other, which so small a cell can exaggerate.", "band_edges_eV": {"HSE06": {"amorphous La₂O₃": {"valence": 0.0, "conduction": 4.72}, "amorphous HfO₂": {"valence": -0.68, "conduction": 4.88}}, "HISS": {"amorphous La₂O₃": {"valence": 0.0, "conduction": 5.35}, "amorphous HfO₂": {"valence": -0.83, "conduction": 5.52}}, "TASK": {"amorphous La₂O₃": {"valence": 0.0, "conduction": 4.85}, "amorphous HfO₂": {"valence": -0.68, "conduction": 4.64}}, "r²SCAN": {"amorphous La₂O₃": {"valence": 0.0, "conduction": 3.73}, "amorphous HfO₂": {"valence": -0.55, "conduction": 3.89}}}, "lowest held charges as the Fermi level rises through the gap of amorphous La₂O₃": {"HSE06": ["+1", "−1"], "HISS": ["+1", "−1"], "TASK": ["+1", "−1"], "r²SCAN": ["+1", "−1"]}, "charge_transition_levels": [{"charges": "+1/0", "eV": {"HSE06": 4.77, "HISS": 5.36, "TASK": 4.52, "r²SCAN": 4.0}, "against amorphous La₂O₃": {"over the conduction edge": ["HSE06", "HISS", "r²SCAN"], "in the gap": ["TASK"]}, "in_HSE06": {"both_charges_can_be_the_lowest": false, "mass_weighted_distortion_angstrom_root_u": 16.2, "note": "The two charges differ in their bonds, so the distortion and any relaxation energy include that rebonding, which may have a barrier.", "note_on_the_distortion": "Its largest move is O64's, about 8 Å from the defect, and may be a rearrangement of the stack's own. The atoms within 5 Å of the defect give 9.7 Å√u.", "from the edges of amorphous La₂O₃, eV": {"over_valence": 4.77, "under_conduction": -0.05}, "from the edges of amorphous HfO₂, eV": {"over_valence": 5.45, "under_conduction": 0.11}, "at the fixed atoms of charge 0": {"vertical_level_eV": 3.1, "relaxation_energy_eV": 1.67}, "eV in a cell of twice the area": 4.72}}, {"charges": "+1/−1", "eV": {"HSE06": 2.98, "HISS": 3.46, "TASK": 2.4, "r²SCAN": 2.29}, "against amorphous La₂O₃": {"in the gap": ["HSE06", "HISS", "TASK", "r²SCAN"]}, "in_HSE06": {"both_charges_can_be_the_lowest": true, "mass_weighted_distortion_angstrom_root_u": 20.1, "note": "The two charges differ in their bonds, so the distortion and any relaxation energy include that rebonding, which may have a barrier.", "from the edges of amorphous La₂O₃, eV": {"over_valence": 2.98, "under_conduction": 1.74}, "from the edges of amorphous HfO₂, eV": {"over_valence": 3.66, "under_conduction": 1.89}, "eV in a cell of twice the area": 2.96}}, {"charges": "0/−1", "eV": {"HSE06": 1.2, "HISS": 1.55, "TASK": 0.28, "r²SCAN": 0.58}, "against amorphous La₂O₃": {"in the gap": ["HSE06", "HISS", "TASK", "r²SCAN"]}, "in_HSE06": {"both_charges_can_be_the_lowest": false, "mass_weighted_distortion_angstrom_root_u": 10.8, "note": "The two charges differ in their bonds, so the distortion and any relaxation energy include that rebonding, which may have a barrier.", "from the edges of amorphous La₂O₃, eV": {"over_valence": 1.2, "under_conduction": 3.53}, "from the edges of amorphous HfO₂, eV": {"over_valence": 1.87, "under_conduction": 3.68}, "eV in a cell of twice the area": 1.2}}], "U = E(q+1) + E(q−1) − 2E(q), in eV, by q": {"0": {"HSE06": -3.57, "HISS": -3.81, "TASK": -4.25, "r²SCAN": -3.42}}, "charge_states": [{"charge": "+1", "formation_energy_eV": {"HSE06": -2.21, "HISS": -2.69, "r²SCAN": -1.52}, "in_HSE06": {"net_spin_moment_mu_B": 0, "atoms": [{"atom": "H211", "bonds_angstrom": {"O183": 0.966}, "iao_charge": 0.36}, {"atom": "La28", "bonds_angstrom": {"O49": 2.368, "O71": 2.437, "O166": 2.462, "O69": 2.489, "O87": 2.55, "O43": 2.623}, "iao_charge": 1.19, "iao_charge_in_the_clean_stack": 1.21}, {"atom": "O64", "bonds_angstrom": {"La21": 2.216, "La17": 2.358, "La35": 2.462, "La26": 2.678}, "bond_angles_degrees": [93.7, 95.0, 97.7, 97.8, 117.2, 144.2], "iao_charge": -0.66, "iao_charge_in_the_clean_stack": -0.69}, {"atom": "Hf92", "bonds_angstrom": {"O62": 1.914, "O200": 1.969, "O135": 2.118, "O179": 2.168, "O42": 2.177, "O134": 2.475}, "iao_charge": 1.48, "iao_charge_in_the_clean_stack": 1.51}, {"atom": "O194", "bonds_angstrom": {"Hf114": 2.062, "Hf106": 2.094, "Hf108": 2.418, "La35": 2.462}, "bond_angles_degrees": [96.4, 99.2, 100.8, 101.9, 112.5, 138.0], "iao_charge": -0.75, "iao_charge_in_the_clean_stack": -0.76}, {"atom": "Hf99", "bonds_angstrom": {"O63": 2.031, "O176": 2.056, "O203": 2.076, "O133": 2.118, "O201": 2.124, "O172": 2.217}, "iao_charge": 1.54, "iao_charge_in_the_clean_stack": 1.59}, {"atom": "O183", "bonds_angstrom": {"H211": 0.966, "Hf93": 2.259, "Hf106": 2.297, "Hf102": 2.429}, "bond_angles_degrees": [80.7, 88.5, 98.2, 110.9, 138.4, 150.3], "iao_charge": -0.77, "iao_charge_in_the_clean_stack": -0.77}], "new_bonds_angstrom": {"La26–O64": 2.68, "La35–O80": 2.75, "Hf102–O183": 2.43, "Hf107–O140": 2.81, "Hf108–O194": 2.42, "Hf128–O206": 2.46, "O183–H211": 0.97}, "broken_bonds_angstrom": {"La28–O64": 3.84, "Hf92–O194": 3.62, "Hf99–O183": 3.06}, "largest_move_of_a_host_atom_angstrom": {"within 5 Å": 0.77, "beyond": 0.79}, "included_correction_for_periodic_images_eV": 0.04, "near_atoms_angstrom": {"O183": [0.32, 0.34, -0.16], "H211": [-0.07, -0.05, 0.63], "Hf102": [-0.17, -1.88, -1.01], "O171": [-0.71, -1.85, 0.99], "Hf93": [-0.02, 2.57, -0.2], "O162": [1.82, -1.76, -0.59], "O140": [-1.83, -1.06, -1.54], "Hf106": [2.3, 0.28, -1.32], "O133": [0.13, 2.02, 1.74], "O148": [-2.36, 0.5, 1.16], "O179": [0.67, -0.48, -2.56], "O165": [-1.73, 1.94, -1.11], "O152": [0.96, 1.99, -1.84], "O172": [2.83, 0.02, 0.94], "Hf99": [1.55, 0.71, 2.62], "Hf107": [-0.78, 1.09, -3.01], "Hf103": [-3.29, 0.35, -0.82], "O203": [1.57, -1.35, 2.88], "O201": [-0.24, 0.56, 3.75], "O134": [0.61, -3.23, -2.63], "O176": [3.04, 2.11, 2.42], "O194": [3.09, 0.86, -3.17], "O135": [-1.14, -0.51, -4.43], "Hf92": [0.71, -1.55, -4.45], "O63": [2.15, 1.05, 4.53], "O42": [2.72, -2.2, -3.92], "O62": [1.36, -0.18, -5.62], "Hf114": [4.21, -0.64, -4.04], "Hf108": [4.96, 2.18, -2.4], "La35": [2.37, 2.11, -5.16], "O200": [0.52, -2.94, -5.82], "La26": [-0.85, 0.62, -6.7], "O64": [1.45, 1.79, -7.42], "La17": [2.61, -0.23, -7.77], "O87": [4.9, 3.46, -5.64], "La21": [0.58, 3.57, -8.42], "O166": [-4.18, 2.83, -7.7], "O43": [4.27, 1.29, -8.65], "La28": [4.62, 3.84, -8.14], "O71": [2.5, 4.67, -9.03], "O49": [-5.29, -5.06, -8.06], "O69": [-5.33, 3.37, -10.35]}}, "change of HSE06's formation energy in a cell of twice the area, eV": 0.07, "higher_forms_without_the_electronic_search": {"r²SCAN": [{"eV_higher": 0.22, "net_spin_moment_mu_B": 0, "new_bonds_angstrom": {"O171–H211": 0.99}}]}}, {"charge": "0", "formation_energy_eV": {"HSE06": 2.56, "HISS": 2.68, "r²SCAN": 2.49}, "in_HSE06": {"net_spin_moment_mu_B": 1, "atoms": [{"atom": "H211", "bonds_angstrom": {"O183": 1.074, "Hf102": 2.182}, "bond_angles_degrees": [137.2], "iao_charge": 0.22}, {"atom": "Hf102", "bonds_angstrom": {"O140": 1.966, "O171": 2.069, "O162": 2.082, "O173": 2.151, "O179": 2.178, "H211": 2.182, "O134": 2.255}, "iao_charge": 1.27, "iao_charge_in_the_clean_stack": 1.5}], "new_bonds_angstrom": {"Hf102–H211": 2.18, "O183–H211": 1.07}, "largest_move_of_a_host_atom_angstrom": {"within 5 Å": 0.23, "beyond": 0.11}, "hirshfeld_spins": {"Hf102": 0.35, "H211": 0.14, "O183": 0.11}, "hyperfine_couplings_MHz": [{"atom": "Hf102", "isotope": "Hf-177", "isotropic": 207.2, "principal_values": [190.0, 199.4, 232.2]}, {"atom": "H211", "isotope": "H-1", "isotropic": 172.5, "principal_values": [146.9, 152.7, 218.0]}, {"atom": "O183", "isotope": "O-17", "isotropic": -182.7, "principal_values": [-205.8, -171.3, -171.1]}, {"atom": "Hf106", "isotope": "Hf-177", "isotropic": -6.6, "principal_values": [-7.2, -6.8, -5.7]}], "localised_orbitals": [{"eV": 3.51, "spin": "up", "filling": 1.0, "share_on_the_near_atoms": 0.85, "largest_shares": {"H211": 0.29, "Hf102": 0.21, "O183": 0.11}}], "included_correction_for_periodic_images_eV": 0.0, "near_atoms_angstrom": {"H211": [0.0, 0.0, 0.0], "O183": [0.81, 0.67, 0.22], "Hf102": [-0.27, -1.92, -1.0], "O171": [-0.84, -1.91, 0.99], "O179": [0.47, -0.4, -2.37], "O162": [1.76, -1.7, -0.57], "Hf93": [0.06, 2.64, -0.14], "Hf106": [2.26, 0.28, -1.39], "O165": [-1.57, 1.86, -1.1], "O148": [-2.4, 0.53, 1.16], "O140": [-1.99, -1.25, -1.67], "O133": [0.02, 2.27, 1.85], "Hf99": [1.45, 0.74, 2.44], "O152": [1.0, 2.14, -1.89], "O172": [3.04, -0.06, 1.13], "Hf103": [-3.22, 0.34, -0.82], "Hf107": [-0.73, 1.29, -3.02], "O173": [-1.35, -3.77, -0.78], "O134": [0.63, -3.24, -2.59]}}, "change of HSE06's formation energy in a cell of twice the area, eV": 0.01}, {"charge": "−1", "formation_energy_eV": {"HSE06": 3.76, "HISS": 4.23, "r²SCAN": 3.07}, "in_HSE06": {"net_spin_moment_mu_B": 0, "atoms": [{"atom": "H211", "bonds_angstrom": {"Hf93": 1.954, "Hf123": 2.034, "Hf100": 2.095}, "bond_angles_degrees": [108.5, 113.2, 115.0], "iao_charge": -0.25}, {"atom": "Hf100", "bonds_angstrom": {"O133": 2.049, "O201": 2.057, "H211": 2.095, "O148": 2.116, "O132": 2.129, "O199": 2.152, "O84": 2.2}, "iao_charge": 1.48, "iao_charge_in_the_clean_stack": 1.51}, {"atom": "O143", "bonds_angstrom": {"Hf101": 2.081, "Hf91": 2.102, "Hf112": 2.113}, "bond_angles_degrees": [99.6, 105.8, 149.7], "iao_charge": -0.77, "iao_charge_in_the_clean_stack": -0.8}, {"atom": "Hf123", "bonds_angstrom": {"O132": 1.953, "O144": 2.002, "O146": 2.025, "H211": 2.034, "O177": 2.05, "O196": 2.191}, "iao_charge": 1.43, "iao_charge_in_the_clean_stack": 1.5}, {"atom": "O189", "bonds_angstrom": {"Hf105": 2.081, "Hf117": 2.106, "Hf98": 2.181}, "bond_angles_degrees": [99.5, 102.3, 157.3], "iao_charge": -0.8, "iao_charge_in_the_clean_stack": -0.81}], "new_bonds_angstrom": {"Hf93–H211": 1.95, "Hf100–H211": 2.09, "Hf123–H211": 2.03}, "broken_bonds_angstrom": {"Hf100–O143": 2.94, "Hf123–O189": 2.99}, "largest_move_of_a_host_atom_angstrom": {"within 5 Å": 0.69, "beyond": 0.21}, "included_correction_for_periodic_images_eV": 0.03, "near_atoms_angstrom": {"O183": [0.82, 0.64, 0.21], "Hf102": [-0.17, -1.89, -0.94], "O171": [-0.79, -1.85, 1.0], "O179": [0.48, -0.4, -2.34], "Hf93": [0.11, 2.51, -0.11], "O162": [1.82, -1.73, -0.57], "Hf106": [2.25, 0.3, -1.3], "O165": [-1.52, 1.81, -1.2], "O140": [-1.89, -1.15, -1.5], "O148": [-2.43, 0.6, 1.2], "Hf99": [1.44, 0.67, 2.36], "O133": [0.26, 2.35, 1.94], "O152": [1.07, 2.14, -1.94], "O172": [3.07, -0.11, 1.06], "Hf103": [-3.22, 0.37, -0.83], "Hf107": [-0.71, 1.29, -3.05], "H211": [-1.58, 2.95, 0.77], "Hf101": [-2.56, -1.33, 1.99], "O201": [-0.44, 0.57, 3.55], "Hf100": [-1.63, 1.95, 2.62], "O196": [-0.99, 4.43, -0.96], "O143": [-3.1, -0.34, 3.74], "O132": [-2.65, 3.81, 2.38], "O146": [-2.24, -4.4, 2.04], "O84": [-0.85, 3.08, 4.34], "Hf123": [-1.99, 4.93, 0.92], "O177": [-0.09, 5.32, 1.59], "O199": [-3.22, 2.19, 4.05], "Hf112": [-2.06, -1.53, 5.15], "O144": [-3.6, 4.81, -0.26], "Hf98": [-4.64, 3.45, 2.94], "Hf91": [-4.51, 0.76, 4.85], "Hf105": [-3.46, -4.63, 3.79], "O189": [-4.6, -5.47, 2.27], "Hf117": [5.46, 5.4, 0.38]}}, "change of HSE06's formation energy in a cell of twice the area, eV": 0.01, "higher_forms_without_the_electronic_search": {"r²SCAN": [{"eV_higher": 0.46, "net_spin_moment_mu_B": 0, "new_bonds_angstrom": {"Hf99–H211": 2.42, "Hf100–H211": 1.95, "Hf101–H211": 1.97}}, {"eV_higher": 0.81, "net_spin_moment_mu_B": 0, "new_bonds_angstrom": {"Hf102–H211": 1.9, "Hf111–H211": 1.93}, "broken_bonds_angstrom": {"Hf95–O167": 3.07}}, {"eV_higher": 0.94, "net_spin_moment_mu_B": 0, "new_bonds_angstrom": {"Hf99–H211": 1.91, "Hf115–H211": 1.9}}]}}], "agreement_of_the_functionals": {"formation_energies_of_one_sign": "3 of 3"}, "run_times": ["r²SCAN relaxation in our DFT code, 23 runs (210 to 211 atoms): 86 to 1,153 s each on 16 vCPUs (AMD EPYC, Intel Xeon).", "search of the defect's forms with the learned potential PET-MAD, 2 runs (211 atoms): 437 to 499 s each on 16 vCPUs (AMD EPYC).", "r²SCAN single point with a search for lower states in our DFT code, 4 runs (210 to 211 atoms): 367 to 409 s each on 16 vCPUs (AMD EPYC, Intel Xeon).", "r²SCAN rough single points on the proposed forms in our DFT code, 5 runs (211 atoms): 202 to 354 s each on 16 vCPUs (AMD EPYC 9755, Intel Xeon).", "relaxations with a learned potential, and not DFT, 6 runs (211 atoms): 10 to 17 s each on one shared H100.", "HSE06 relaxation in our DFT code, 2 runs (210 to 420 atoms): 26 to 34 s each on one H200.", "HSE06 single point with a search for lower states in our DFT code (210 atoms): 53 s on one H200.", "HSE06 relaxation in our DFT code, 3 runs (211 atoms): 652 to 774 s each on 16 vCPUs (AMD EPYC).", "HSE06 relaxation in our DFT code, 2 runs (211 atoms): 1,181 to 3,124 s each on 32 vCPUs (AMD EPYC).", "HSE06 single point with a search for lower states in our DFT code, 3 runs (211 atoms): 1,751 to 3,095 s each on 32 vCPUs (AMD EPYC, Intel Xeon).", "HISS single point with a search for lower states in our DFT code, 3 runs (211 atoms): 70 to 73 s each on one H100.", "HISS single point with a search for lower states in our DFT code (210 atoms): 81 s on one H200.", "TASK single point with a search for lower states in our DFT code, 3 runs (211 atoms): 17 to 18 s each on one H100.", "TASK single point with a search for lower states in our DFT code (210 atoms): 364 s on 16 vCPUs (AMD EPYC).", "HSE06 single point with a search for lower states in our DFT code (211 atoms): 54 s on one H100.", "r²SCAN relaxation in our DFT code (210 atoms): 15 s on one H100.", "HSE06 relaxation in our DFT code, 3 runs (421 atoms): 67 to 139 s each on one H100."]}